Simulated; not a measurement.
{"formula": "La2TaS6", "space_group": "P2_1/c", "property": "Bader charges", "method": {"name": "r²SCAN, with Bader's analysis of the density", "program": "our DFT code", "known_error": "In our tests on over 100 crystals, our DFT code's and VASP's mean charges of an element differed by 0.01 e in the median, and by about 0.3 e at most, in perchlorates, where our DFT code's match a calculation with all the electrons."}, "notes": ["A Bader charge is not an oxidation state: in a salt it's usually smaller, and in an alloy it also counts how the atoms share the space.", "Our own script averages the atoms' charges, and gives any maximum of the density on a bond between two like atoms of a non-metal or metalloid to those atoms.", "Electrons between the atoms, as in an electride, count as an atom's unless the density has a maximum there.", "The values leave out spin–orbit coupling."], "values": {"mean_charges_e": {"La": 1.95, "Ta": 2.2, "S": -1.02}, "mean_basin_volumes_Å3": {"La": 20.3, "Ta": 11.7, "S": 26.4}}, "structure": {"cell": {"a": 6.122, "b": 7.596, "c": 10.731, "beta": 122.4}, "sites": [["La", "4e", 0.2918, 0.1097, 0.7417], ["Ta", "2a", 0, 0, 0], ["S", "4e", 0.1667, 0.0253, 0.2611], ["S", "4e", 0.2044, 0.7096, 0.0488], ["S", "4e", 0.3816, 0.1611, 0.0468]], "relaxed_in": "r²SCAN", "starting_structure": "a calculated one from the Alexandria database"}, "ground_state": {"method": "r²SCAN", "program": "our DFT code", "energy_above_hull_meV_per_atom": 78, "magnetic_order": "none"}, "run_times": {"this_property": ["Our DFT code, r²SCAN single point with Bader charges (18 atoms, 224 k-points): 16 s on 16 vCPUs (AMD EPYC)."]}}